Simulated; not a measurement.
{"formula": "Mg3TeSe2", "space_group": "Cc", "property": "surface energy and band edges", "of": {"face": "(3 3 -1)", "terminations": ["Mg, with Mg2TeSe2 at 0.15 Å beneath it as cut", "Mg2TeSe2, with Mg at 0.15 Å beneath it as cut"]}, "method": {"name": "r²SCAN+rVV10 on a slab, with HSE06 for the band edges that are marked so", "program": "dft", "known_error": "In our tests on ten faces, ionisation energies were on average 0.4 eV off in HSE06 and 0.8 in r²SCAN, and up to 1.1 and 1.7 too low (MgO), and seven faces' affinities 0.3 and 0.4 eV off on average, and up to 0.9 and 1.2; the surface energy is untested."}, "notes": ["The cut breaks 5.1 Mg–Se (2.57 to 2.59 Å) and 2.5 Mg–Te (2.77 to 2.78 Å) bonds per nm², for the two new faces together.", "The slab's two sides differ, so its energy and stress are their means, and any pair of numbers is in the order of the terminations.", "The slab is bare and stoichiometric. A learned potential (PET-OMat) chose its cut and starting positions, from which r²SCAN+rVV10 relaxed it, with its middle held. A reconstruction may have been missed.", "The remaining notes are on the crystal's structure and ground state.", "The gap in r²SCAN+rVV10 is typically 20 to 30% too narrow, by our tests.", "With spin–orbit coupling a gap in r²SCAN+rVV10 is usually too narrow, so it needn't be nearer the real one than the gap without."], "values": {"mean_surface_energy_J_per_m2": 0.57, "ionisation_energy_eV": [6.2, 6.23], "electron_affinity_eV": [3.25, 3.28], "ionisation_energy_hse06_eV": [6.46, 6.48], "electron_affinity_hse06_eV": [3.22, 3.24], "mean_tensile_surface_stress_averaged_over_directions_N_per_m": 0.2, "outer_atoms_move_out_from_slab_middle_A": [{"Mg": -0.47}, {"Se": 0.09, "Te": 0.28, "Mg": -0.44}]}, "structure": {"cell": {"a": 7.461, "b": 12.939, "c": 7.452, "beta": 109.3}, "sites": [["Mg", "4a", 0, 0.0824, 0], ["Mg", "4a", 0.0262, 0.239, 0.5018], ["Mg", "4a", 0.031, 0.4057, 0.0222], ["Te", "4a", 0.3934, 0.086, 0.1308], ["Se", "4a", 0.3928, 0.2544, 0.6339], ["Se", "4a", 0.3947, 0.4175, 0.1332]], "relaxed_in": "r²SCAN+rVV10", "starting_structure": "a calculated one from the Alexandria database", "slab": {"atoms": 96, "thickness_A": 17.2, "surface_cell": {"a": 7.47, "b": 21.1, "gamma": 90.1}}}, "ground_state": {"method": "r²SCAN+rVV10", "program": "dft", "energy_above_hull_meV_per_atom": 27, "magnetic_order": "none"}, "notes_on_the_results": {"notes": ["The values leave out spin–orbit coupling, which takes the crystal's gap from 2.95 to 2.82 eV, and can move both band edges."]}, "run_times": {"this_property": ["The learned potential PET-OMat, first guess at the structure, which DFT may not use (12 atoms): 10 s on 4 vCPUs (Intel Xeon).", "The learned potential PET-OMat, screening and relaxations of candidate slabs, 3 runs (at most 128 atoms): from 90 s (1 face) to 7.1 min (14 faces) on 16 vCPUs, summing to 10 min.", "r²SCAN+rVV10 relaxation in a fixed cell, 2 runs (cell with vacuum, 4 steps): 16 s (24 atoms, 9 k-points) and 51 s (60 atoms, 4 k-points) on 16 vCPUs (AMD EPYC).", "r²SCAN+rVV10 relaxation in a fixed cell (36 atoms, 9 k-points, cell with vacuum, 5 steps): 5 s on one H100 GPU.", "r²SCAN+rVV10 single point (24 atoms, 9 k-points, cell with vacuum): 3 s on one H100 GPU.", "r²SCAN+rVV10 single point, 4 runs: from 6 s (12 atoms, 36 k-points) to 2.7 min (96 atoms, 3 k-points, cell with vacuum) on 16 vCPUs (AMD EPYC), summing to 4.2 min.", "r²SCAN+rVV10 single point, 4 runs: from 14 s (12 atoms, 48 k-points) to 48 s (36 atoms, 9 k-points, cell with vacuum) on 4 vCPUs, summing to 1.9 min.", "r²SCAN+rVV10 single point with band energies, 3 runs (cell with vacuum): from 42 s (36 atoms, 9 k-points, bands at 20 k-points) to 4.5 min (96 atoms, 4 k-points, bands at 12 k-points) on 16 vCPUs (AMD EPYC), summing to 8.2 min.", "HSE06 single point with band energies (12 atoms, 3×3×3 k-mesh, bands at 2 k-points): 57 s on 16 vCPUs (Intel Xeon).", "r²SCAN+rVV10 single point with band energies (12 atoms, 3×3×3 k-mesh, bands at 1 k-point): 11 s on 4 vCPUs (AMD EPYC).", "HSE06 single point (24 atoms, 4 k-points, cell with vacuum): 2.8 min on 16 vCPUs (AMD EPYC).", "r²SCAN+rVV10 relaxation in a fixed cell, 3 runs (cell with vacuum, 4 steps): from 48 s (60 atoms, 3 k-points) to 1.7 min (96 atoms, 4 k-points) on 16 vCPUs (AMD EPYC), summing to 4.1 min.", "r²SCAN+rVV10 single point, 5 runs (cell with vacuum): from 14 s (60 atoms, 1 k-point) to 64 s (96 atoms, 4 k-points) on 16 vCPUs (AMD EPYC), summing to 2.9 min.", "HSE06 single point, 2 runs (60 atoms, cell with vacuum): 70 s (1 k-point) and 2.5 min (2 k-points) on 16 vCPUs (AMD EPYC).", "Together these used 10 vCPU-hours and 8 s of an H100.", "These runs were for 3 cuts of its faces together."]}}